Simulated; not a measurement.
{"formula": "TiCo4Al5", "space_group": "P4/mmm", "property": "electric field gradients and quadrupole couplings", "method": {"name": "r²SCAN", "program": "dft", "known_error": "In our tests on 74 crystals, none a known magnet or with a U, 83 quadrupole couplings lay typically 10% from the measured ones, but small ones can be far off, and in four salts with nearly degenerate d orbitals Fe's Mössbauer splittings were mostly 1.6 to 3 times too large."}, "notes": ["The gradients are for atoms at rest. Vzz is the tensor's principal value of largest size. A coupling is the size of eQVzz/h, for the isotope's tabulated quadrupole moment Q (Stone, IAEA, INDC(NDS)-0833, 2021). A site's number counts its element's sites in the structure's order.", "The gradients are those of the magnetic state, whose order, uneven filling of the orbitals or slight distortion can give a site a gradient or an asymmetry that the structure's symmetry forbids. Where it makes a site's atoms differ, the largest is given. An NQR line leaves out the hyperfine field of that order, which would split it.", "The remaining notes are on the crystal's structure and ground state.", "r²SCAN puts the magnetic metals Cr, Fe and Co too low in energy beside many of their compounds, so one that has been made can seem unstable, most of all where that element is among its competing phases."], "caution": "Some of these results are doubtful; see the notes after them.", "values": {"sites": {"Ti": {"Vzz_1e21_V_per_m2": 2.53, "asymmetry": 0.24, "isotope": "49Ti", "quadrupole_coupling_size_MHz": 15.1, "highest_NQR_line_MHz": 3.21}, "Co1": {"Vzz_1e21_V_per_m2": 1.21, "asymmetry": 0.39, "isotope": "59Co", "quadrupole_coupling_size_MHz": 12.3, "highest_NQR_line_MHz": 2.6}, "Co2": {"Vzz_1e21_V_per_m2": -0.5, "asymmetry": 0.28, "isotope": "59Co", "quadrupole_coupling_size_MHz": 5.09, "highest_NQR_line_MHz": 1.08}, "Al1": {"Vzz_1e21_V_per_m2": 0.08, "asymmetry": 0.42, "Vzz_axis": "at right angles to c", "isotope": "27Al", "quadrupole_coupling_size_MHz": 0.288, "highest_NQR_line_MHz": 0.084}, "Al2": {"Vzz_1e21_V_per_m2": -1.0, "asymmetry": 0.0, "Vzz_axis": "along c", "isotope": "27Al", "quadrupole_coupling_size_MHz": 3.53, "highest_NQR_line_MHz": 1.06}, "Al3": {"Vzz_1e21_V_per_m2": 0.12, "asymmetry": 0.19, "Vzz_axis": "at right angles to c", "isotope": "27Al", "quadrupole_coupling_size_MHz": 0.416, "highest_NQR_line_MHz": 0.124}}}, "structure": {"cell": {"a": 2.829, "c": 15.358}, "sites": [["Ti", "1a", 0, 0, 0], ["Co", "2g", 0, 0, 0.2223], ["Co", "2g", 0, 0, 0.4077], ["Al", "1d", 0.5, 0.5, 0.5], ["Al", "2h", 0.5, 0.5, 0.1302], ["Al", "2h", 0.5, 0.5, 0.3148]], "relaxed_in": "r²SCAN", "starting_structure": "a calculated one from the Alexandria database"}, "ground_state": {"method": "r²SCAN", "program": "dft", "energy_above_hull_meV_per_atom": 24, "magnetic_order": "antiferromagnetic"}, "notes_on_the_results": {"notes": ["At Al1, a coarser mesh of k-points changes the gradient by 8%.", "By Löwdin's projections, Al1's p orbital along the axis of Vzz holds 0.80 electrons, and the two across it 0.81 each on average; Al2's p orbital along the axis of Vzz holds 0.89 electrons, and the two across it 0.79 each on average; Al3's p orbital along the axis of Vzz holds 0.79 electrons, and the two across it 0.80 each on average. These counts move charge from anions to cations, so they compare only between sites with like neighbours, and to about 0.03 electron. In our tests an imbalance of under 0.2 electron followed the gradient poorly.", "At Ti, Co1 and Co2, a coarser mesh of k-points may change the gradient by up to a quarter, or by 0.04 × 10²¹ V/m² where it is small.", "The remaining notes are on the crystal's structure and ground state.", "DFT often gives a metal weak moments that the real one lacks, so this one's may not be real.", "In its magnetic order, a distortion strains the crystal by up to 0.7%, which is averaged out in the structure that is given."]}, "run_times": {"this_property": ["r²SCAN single point with electric field gradients (20 atoms, 720 k-points, spin-polarised): 6.0 min on 32 vCPUs (AMD EPYC).", "r²SCAN single point with electric field gradients (20 atoms, 364 k-points, spin-polarised): 1.9 min on 16 vCPUs (AMD EPYC).", "r²SCAN single point (20 atoms, 392 k-points, spin-polarised): 3.2 min on 16 vCPUs (AMD EPYC).", "Together these used 4.6 vCPU-hours."]}}